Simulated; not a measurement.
{"formula": "Lu2(CN2)3", "space_group": "R-3c", "property": "shifts of the vibrations at Γ with pressure", "method": {"name": "harmonic modes at Γ, from force constants by perturbation theory in r²SCAN, in cells with 2% less and more volume, with the shape and atoms relaxed", "program": "The DFT code, with our own scripts for the modes and their slopes", "known_error": "In our tests on 14 insulators without moments, half of 62 measured slopes, all under 10 cm⁻¹ per GPa, were met within 0.4, and nine in ten within 1.1."}, "notes": ["A Grüneisen parameter is −d ln ν/d ln V, and a slope is that times the frequency over the bulk modulus, both at zero pressure and 0 K.", "In our tests, two codes' Grüneisen parameters differed by up to 0.15 for lines above 170 cm⁻¹, and mostly by up to 0.4 for those from 90 to 150, and none under 90 was compared. For a line near 90 cm⁻¹ that pressure softens fast, they were −5.9 and −4.4.", "Polar modes are taken at their transverse frequencies.", "The remaining notes are on the crystal's structure and ground state.", "The gap in r²SCAN is typically 20 to 30% too narrow, by our tests."], "values": {"highest_mode_slope_cm-1_per_GPa": 10.2, "highest_mode_gruneisen_parameter": 0.31, "least_gruneisen_parameter_of_modes_from_50_cm-1": -3.6, "modes": [{"frequency_cm-1": 52, "symmetry": "Eu", "allowed_in": "infrared", "gruneisen_parameter": -3.6, "slope_cm-1_per_GPa": -2.7, "kinetic_energy_and_motion": "Lu 82%, N 18%"}, {"frequency_cm-1": 86, "symmetry": "A2g", "allowed_in": "neither Raman nor infrared", "gruneisen_parameter": -0.7, "slope_cm-1_per_GPa": -0.8, "kinetic_energy_and_motion": "Lu 75%, N 17%"}, {"frequency_cm-1": 91, "symmetry": "A1g", "allowed_in": "Raman", "gruneisen_parameter": -0.5, "slope_cm-1_per_GPa": -0.6, "kinetic_energy_and_motion": "Lu 92%"}, {"frequency_cm-1": 115, "symmetry": "A2u", "allowed_in": "infrared", "gruneisen_parameter": -2.2, "slope_cm-1_per_GPa": -3.7, "kinetic_energy_and_motion": "N 73%, C 24%; shifts CN₂ groups"}, {"frequency_cm-1": 125, "symmetry": "Eg", "allowed_in": "Raman", "gruneisen_parameter": -0.7, "slope_cm-1_per_GPa": -1.3, "kinetic_energy_and_motion": "Lu 48%, N 37%"}, {"frequency_cm-1": 128, "symmetry": "A2g", "allowed_in": "neither Raman nor infrared", "gruneisen_parameter": -0.6, "slope_cm-1_per_GPa": -1.0, "kinetic_energy_and_motion": "N 59%, Lu 22%, C 19%; shifts CN₂ groups"}, {"frequency_cm-1": 137, "symmetry": "Eg", "allowed_in": "Raman", "gruneisen_parameter": 0.3, "slope_cm-1_per_GPa": 0.6, "kinetic_energy_and_motion": "Lu 49%, N 36%"}, {"frequency_cm-1": 161, "symmetry": "A1u", "allowed_in": "neither Raman nor infrared", "gruneisen_parameter": -1.3, "slope_cm-1_per_GPa": -3.0, "kinetic_energy_and_motion": "N 85%; turns CN₂ groups"}, {"frequency_cm-1": 164, "symmetry": "Eg", "allowed_in": "Raman", "gruneisen_parameter": 0.1, "slope_cm-1_per_GPa": 0.1, "kinetic_energy_and_motion": "Lu 78%, N 20%"}, {"frequency_cm-1": 177, "symmetry": "A1g", "allowed_in": "Raman", "gruneisen_parameter": -1.23, "slope_cm-1_per_GPa": -3.1, "kinetic_energy_and_motion": "N 89%; turns CN₂ groups"}, {"frequency_cm-1": 180, "symmetry": "Eg", "allowed_in": "Raman", "gruneisen_parameter": -0.04, "slope_cm-1_per_GPa": -0.1, "kinetic_energy_and_motion": "N 71%, Lu 21%"}, {"frequency_cm-1": 186, "symmetry": "Eu", "allowed_in": "infrared", "gruneisen_parameter": -0.75, "slope_cm-1_per_GPa": -2.0, "kinetic_energy_and_motion": "N 64%, C 25%; shifts CN₂ groups"}, {"frequency_cm-1": 187, "symmetry": "A1u", "allowed_in": "neither Raman nor infrared", "gruneisen_parameter": 0.06, "slope_cm-1_per_GPa": 0.2, "kinetic_energy_and_motion": "Lu 92%"}, {"frequency_cm-1": 219, "symmetry": "Eu", "allowed_in": "infrared", "gruneisen_parameter": -0.65, "slope_cm-1_per_GPa": -2.0, "kinetic_energy_and_motion": "N 79%; turns CN₂ groups"}, {"frequency_cm-1": 258, "symmetry": "Eu", "allowed_in": "infrared", "gruneisen_parameter": 1.81, "slope_cm-1_per_GPa": 6.7, "kinetic_energy_and_motion": "N 67%, C 24%; shifts CN₂ groups"}, {"frequency_cm-1": 265, "symmetry": "A2u", "allowed_in": "infrared", "gruneisen_parameter": 1.79, "slope_cm-1_per_GPa": 6.8, "kinetic_energy_and_motion": "N 58%, Lu 23%, C 19%; shifts CN₂ groups"}, {"frequency_cm-1": 317, "symmetry": "Eu", "allowed_in": "infrared", "gruneisen_parameter": 1.56, "slope_cm-1_per_GPa": 7.1, "kinetic_energy_and_motion": "N 69%, C 26%; shifts CN₂ groups"}, {"frequency_cm-1": 322, "symmetry": "Eg", "allowed_in": "Raman", "gruneisen_parameter": 1.55, "slope_cm-1_per_GPa": 7.1, "kinetic_energy_and_motion": "N 70%, C 30%; shifts CN₂ groups"}, {"frequency_cm-1": 333, "symmetry": "A1g", "allowed_in": "Raman", "gruneisen_parameter": 1.64, "slope_cm-1_per_GPa": 7.9, "kinetic_energy_and_motion": "N 67%, C 28%; shifts CN₂ groups"}, {"frequency_cm-1": 342, "symmetry": "Eu", "allowed_in": "infrared", "gruneisen_parameter": 1.4, "slope_cm-1_per_GPa": 6.9, "kinetic_energy_and_motion": "N 86%; turns CN₂ groups"}, {"frequency_cm-1": 345, "symmetry": "Eg", "allowed_in": "Raman", "gruneisen_parameter": 0.82, "slope_cm-1_per_GPa": 4.1, "kinetic_energy_and_motion": "N 80%, C 18%; shifts CN₂ groups"}, {"frequency_cm-1": 358, "symmetry": "A2g", "allowed_in": "neither Raman nor infrared", "gruneisen_parameter": 1.35, "slope_cm-1_per_GPa": 6.9, "kinetic_energy_and_motion": "N 88%; turns CN₂ groups"}, {"frequency_cm-1": 362, "symmetry": "Eg", "allowed_in": "Raman", "gruneisen_parameter": 1.14, "slope_cm-1_per_GPa": 5.9, "kinetic_energy_and_motion": "N 82%, C 17%; stretches Lu–N"}, {"frequency_cm-1": 393, "symmetry": "A2g", "allowed_in": "neither Raman nor infrared", "gruneisen_parameter": 0.7, "slope_cm-1_per_GPa": 4.0, "kinetic_energy_and_motion": "N 69%, C 30%; shifts CN₂ groups"}, {"frequency_cm-1": 416, "symmetry": "A1u", "allowed_in": "neither Raman nor infrared", "gruneisen_parameter": 0.95, "slope_cm-1_per_GPa": 5.7, "kinetic_energy_and_motion": "N 62%, C 38%; shifts CN₂ groups"}, {"frequency_cm-1": 459, "symmetry": "A2u", "allowed_in": "infrared", "gruneisen_parameter": 0.82, "slope_cm-1_per_GPa": 5.4, "kinetic_energy_and_motion": "N 83%, C 17%; turns CN₂ groups"}, {"frequency_cm-1": 641, "symmetry": "Eu", "allowed_in": "infrared", "gruneisen_parameter": -0.2, "slope_cm-1_per_GPa": -1.9, "kinetic_energy_and_motion": "C 66%, N 34%; bends CN₂ groups"}, {"frequency_cm-1": 641, "symmetry": "Eg", "allowed_in": "Raman", "gruneisen_parameter": -0.19, "slope_cm-1_per_GPa": -1.7, "kinetic_energy_and_motion": "C 65%, N 35%; bends CN₂ groups"}, {"frequency_cm-1": 642, "symmetry": "A2g", "allowed_in": "neither Raman nor infrared", "gruneisen_parameter": -0.16, "slope_cm-1_per_GPa": -1.5, "kinetic_energy_and_motion": "C 64%, N 36%; bends CN₂ groups"}, {"frequency_cm-1": 649, "symmetry": "A2u", "allowed_in": "infrared", "gruneisen_parameter": -0.09, "slope_cm-1_per_GPa": -0.8, "kinetic_energy_and_motion": "C 59%, N 41%; bends CN₂ groups"}, {"frequency_cm-1": 679, "symmetry": "Eu", "allowed_in": "infrared", "gruneisen_parameter": -0.15, "slope_cm-1_per_GPa": -1.5, "kinetic_energy_and_motion": "C 62%, N 38%; bends CN₂ groups"}, {"frequency_cm-1": 680, "symmetry": "Eg", "allowed_in": "Raman", "gruneisen_parameter": -0.14, "slope_cm-1_per_GPa": -1.4, "kinetic_energy_and_motion": "C 61%, N 39%; bends CN₂ groups"}, {"frequency_cm-1": 694, "symmetry": "A1g", "allowed_in": "Raman", "gruneisen_parameter": -0.13, "slope_cm-1_per_GPa": -1.3, "kinetic_energy_and_motion": "C 61%, N 39%; bends CN₂ groups"}, {"frequency_cm-1": 706, "symmetry": "A1u", "allowed_in": "neither Raman nor infrared", "gruneisen_parameter": -0.06, "slope_cm-1_per_GPa": -0.6, "kinetic_energy_and_motion": "C 54%, N 46%; bends CN₂ groups"}, {"frequency_cm-1": 1357, "symmetry": "Eu", "allowed_in": "infrared", "gruneisen_parameter": 0.3, "slope_cm-1_per_GPa": 5.9, "kinetic_energy_and_motion": "N 100%; stretches C–N symmetrically"}, {"frequency_cm-1": 1362, "symmetry": "A1u", "allowed_in": "neither Raman nor infrared", "gruneisen_parameter": 0.3, "slope_cm-1_per_GPa": 5.9, "kinetic_energy_and_motion": "N 100%; stretches C–N symmetrically"}, {"frequency_cm-1": 1367, "symmetry": "Eg", "allowed_in": "Raman", "gruneisen_parameter": 0.28, "slope_cm-1_per_GPa": 5.6, "kinetic_energy_and_motion": "N 100%; stretches C–N symmetrically"}, {"frequency_cm-1": 1374, "symmetry": "A1g", "allowed_in": "Raman", "gruneisen_parameter": 0.29, "slope_cm-1_per_GPa": 5.8, "kinetic_energy_and_motion": "N 100%; stretches C–N symmetrically"}, {"frequency_cm-1": 2069, "symmetry": "Eg", "allowed_in": "Raman", "gruneisen_parameter": 0.24, "slope_cm-1_per_GPa": 7.2, "kinetic_energy_and_motion": "C 71%, N 29%; stretches C–N antisymmetrically"}, {"frequency_cm-1": 2073, "symmetry": "Eu", "allowed_in": "infrared", "gruneisen_parameter": 0.29, "slope_cm-1_per_GPa": 8.6, "kinetic_energy_and_motion": "C 72%, N 28%; stretches C–N antisymmetrically"}, {"frequency_cm-1": 2089, "symmetry": "A2u", "allowed_in": "infrared", "gruneisen_parameter": 0.31, "slope_cm-1_per_GPa": 9.2, "kinetic_energy_and_motion": "C 73%, N 27%; stretches C–N antisymmetrically"}, {"frequency_cm-1": 2273, "symmetry": "A2g", "allowed_in": "neither Raman nor infrared", "gruneisen_parameter": 0.31, "slope_cm-1_per_GPa": 10.2, "kinetic_energy_and_motion": "C 69%, N 31%; stretches C–N antisymmetrically"}], "bulk_modulus_GPa": 70, "percent_change_of_axes_for_1_percent_of_volume": {"a": 0.51, "c": -0.03}}, "structure": {"cell": {"a": 6.269, "c": 29.46}, "sites": [["Lu", "12c", 0, 0, 0.1641], ["C", "18e", 0.2965, 0, 0.25], ["N", "36f", 0.0042, 0.4099, 0.9559]], "relaxed_in": "r²SCAN", "starting_structure": "a measured one from the Crystallography Open Database"}, "ground_state": {"method": "r²SCAN", "program": "dft", "energy_above_hull_meV_per_atom": 0, "magnetic_order": "none"}, "notes_on_the_results": {"notes": ["A separate calculation of its harmonic spectrum, by frozen waves, found no imaginary mode at its own wavevectors."]}, "run_times": {"this_property": ["r²SCAN relaxation in a fixed cell, 5 runs (22 atoms, 108 k-points): from 10 s (1 step) to 15 s (4 steps) on 16 vCPUs (AMD EPYC), summing to 62 s.", "r²SCAN DFPT Γ-point phonons with their ground state, 3 runs (22 atoms, 32 k-points): 20 to 46 s each on 16 vCPUs, summing to 1.8 min.", "Together these used 46 vCPU-minutes."]}}